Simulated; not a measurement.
{"material": "Pm-3m YAg(100) on Pm-3m ScPd₃(100)", "family": "joints between two conductors", "design": {"substrate": "ScPd3", "film": "YAg", "fit": 1}, "method": "One abrupt interface between two stoichiometric slabs in vacuum, at 0 K, with the film strained to the substrate. Indices are on the axes of each space group's standard setting. Each crystal was relaxed beforehand in r²SCAN+rVV10 in VASP. The learned potential PET-MAD ranked its faces and endings, and with D3 chose the arrangement, and but for magnetic metals and some other magnets set the film's thinning and inner displacements and each slab's far face, which DFT holds as they are. r²SCAN+rVV10 in our DFT code (PAW, 480 eV, dipole correction) relaxed up to 6 Å on each side of the interface, and the same atoms of each slab alone, for up to three pairs of endings. The values are those of the pair with the highest work of separation less the cost of its two cuts, which is the potential's less what the bare slabs gain in DFT.", "check_against_measurements": {"summary": "The works were compared with published values for 30 pairs. The 6 pairs of solid elements, whose values rest on estimated surface energies, were 0.27 J/m² off (root mean square), but the 24 of a metal on a carbide, nitride or boride, mostly measured as liquid drops and then raised by 28% (the median by which the solid metals' calculated surface energies exceed their liquids' measured surface tensions), were 1.3 J/m² too high on average, and their differences hardly beat predicting none (1.15 against 1.26 J/m²). The work functions of 41 faces, nearly all of elements, were 0.31 eV off, and 0.11 eV too low on average. Works between other compounds, and the distance, are unchecked. About a fifth of the library was added after this comparison: most of its magnets, ordered alloys and semimetals, every crystal of over 24 atoms, and those with Pr, Nd or a noble gas.", "properties": {"work of separation": {"bar": "missed, with an error in a change of 1.18 J/m², against a bar of 0.45 and 1.44 for predicting no change", "least_change_taken_as_resolved": "1.45 J/m²"}, "contact potential": {"bar": "missed, with an error in a change of 0.41 eV, against a bar of 0.30 and 0.82 for predicting no change", "least_change_taken_as_resolved": "0.45 eV"}}}, "warnings": ["Nothing tests how far the two crystals would react in time, or whether this interface could be grown. Other faces, endings or oxygen contents can give very different values."], "substrate": {"formula": "ScPd3", "space_group": "Pm-3m", "lattice_lengths_A": [3.966, 3.966, 3.966], "face": "(100)", "cells_in_the_ending": 1, "outer_planes_before_relaxing": "Pd₂, ScPd at 2.0 Å", "on_the_relaxed_bare_face": "each element's outermost atom lies at a depth of 0.0 Å for Pd and 1.9 Å for Sc", "bare_work_function_eV": 4.81}, "film": {"formula": "YAg", "space_group": "Pm-3m", "lattice_lengths_A": [3.61, 3.61, 3.61], "face": "(100)", "cells_in_the_ending": 1, "outer_planes_before_relaxing": "Y, Ag at 1.8 Å", "on_the_relaxed_bare_face": "each element's outermost atom lies at a depth of 0.0 Å for Y and 1.7 Å for Ag", "note": "The lattice lengths are the unstrained crystal's, and the bare levels the strained film's.", "bare_work_function_eV": 3.51}, "fit": "5 cells of YAg(100) on 4 of ScPd₃(100), with [02-1] along [010], in 62.9 Å² and 88 atoms; the film is strained by −1.7% and −1.7% in the plane and +2.0% along its normal", "values": {"work_of_separation_J_per_m2": 3.81, "shortest_distance_across_A": 2.54, "contact_potential_eV": -1.3}, "standard_errors": {}, "definitions": {"work_of_separation_J_per_m2": "The energy to part the interface into two relaxed slabs, with the film still strained.", "shortest_distance_across_A": "The shortest distance between an atom of the substrate and one of the film.", "contact_potential_eV": "The film's work function less the substrate's, on the bare faces that join."}, "search": ["the learned potential PET-MAD, with D3's dispersion, relaxed 32 placings of 4 pairs of endings, and has a work of separation of 3.89 J/m² for this one", "ScPd₃ ends, before relaxing and in one cell of its face, in Pd₂, ScPd at 2.0 Å", "YAg ends, before relaxing and in one cell of its face, in Y, Ag at 1.8 Å"], "other_endings": ["in the same DFT with YAg ending in Ag, Y at 1.8 Å, which ranks 0.85 J/m² behind: contact potential −0.79 eV and work of separation 2.96 J/m², with a bare work function of 4.03 eV for YAg and Ag–Pd nearest across (its joined cell's furthest atom, of Ag, moved 4.61 Å; less sure, for a rearranged joined cell and a slab that may have changed form)", "in the same DFT with ScPd₃ ending in ScPd, Pd₂ at 2.0 Å, which ranks 1.12 J/m² behind: contact potential −0.64 eV and work of separation 2.65 J/m², with a bare work function of 4.15 eV for ScPd₃ and Y–Pd nearest across (its joined cell's furthest atom, of Pd, moved 0.60 Å)"], "bonding": "shortest distance across 2.54 Å (Y–Pd, the film's atom first); contacts within 1.17 times their covalent radii and 0.7 Å of both atoms' shortest: Y–Pd 23.8 per nm² at 2.54–3.23 Å", "structure": {"cell_A": [[7.931, 0.0, 0.0], [0.0, 7.931, 0.0], [0.0, 0.0, 38.4]], "symbols": "Sc Pd Pd Pd Sc Pd Pd Pd Sc Pd Pd Pd Sc Pd Pd Pd Sc Pd Pd Pd Sc Pd Pd Pd Sc Pd Pd Pd Sc Pd Pd Pd Sc Pd Pd Pd Sc Pd Pd Pd Sc Pd Pd Pd Sc Pd Pd Pd Ag Y Ag Y Ag Y Ag Y Ag Y Ag Y Ag Y Ag Y Ag Y Ag Y Ag Y Ag Y Ag Y Ag Y Ag Y Ag Y Ag Y Ag Y Ag Y Ag Y", "substrate_atoms": 48, "positions_from_the_learned_potential_A": [[0.0, 7.93, 6.8], [1.98, 1.98, 6.81], [7.93, 1.98, 8.72], [1.98, 7.93, 8.72], [0.0, 7.93, 10.74], [1.98, 1.98, 10.72], [7.92, 1.98, 12.68], [1.99, 7.92, 12.68], [0.01, 7.85, 14.62], [1.99, 1.99, 14.58], [0.07, 1.8, 16.52], [2.16, 0.08, 16.52], [0.0, 3.97, 6.8], [1.98, 5.95, 6.81], [7.93, 5.95, 8.72], [1.98, 3.96, 8.72], [0.0, 3.96, 10.74], [1.98, 5.95, 10.72], [7.92, 5.94, 12.7], [1.98, 3.98, 12.68], [7.86, 3.95, 14.63], [1.99, 5.94, 14.68], [0.04, 5.87, 16.8], [1.81, 3.9, 16.55], [3.97, 7.93, 6.8], [5.94, 1.98, 6.81], [3.96, 1.98, 8.72], [5.95, 7.93, 8.72], [3.97, 7.93, 10.74], [5.95, 1.98, 10.72], [3.98, 1.99, 12.68], [5.96, 7.92, 12.7], [4.05, 7.93, 14.63], [5.94, 1.99, 14.68], [3.9, 2.15, 16.54], [6.05, 0.02, 16.8], [3.97, 3.97, 6.8], [5.94, 5.95, 6.81], [3.96, 5.95, 8.72], [5.95, 3.96, 8.72], [3.97, 3.96, 10.74], [5.95, 5.95, 10.72], [3.98, 5.96, 12.7], [5.94, 3.98, 12.7], [3.96, 4.05, 14.64], [5.94, 5.94, 14.81], [3.93, 6.05, 16.86], [5.87, 3.91, 16.85], [0.48, 5.12, 31.6], [1.27, 7.49, 29.83], [0.47, 5.12, 27.98], [1.27, 7.5, 26.16], [0.47, 5.12, 24.32], [1.24, 7.51, 22.49], [0.59, 5.14, 20.71], [1.03, 7.52, 18.77], [2.06, 1.95, 31.6], [2.85, 4.32, 29.83], [2.06, 1.95, 27.98], [2.85, 4.32, 26.16], [2.06, 1.94, 24.32], [2.89, 4.3, 22.49], [2.03, 1.94, 20.68], [3.11, 4.24, 18.75], [5.23, 3.53, 31.6], [6.02, 5.91, 29.83], [5.23, 3.53, 27.98], [6.03, 5.91, 26.16], [5.23, 3.53, 24.32], [6.03, 5.92, 22.45], [5.28, 3.41, 20.7], [6.0, 5.93, 18.84], [6.82, 0.36, 31.6], [7.61, 2.73, 29.83], [6.82, 0.36, 27.98], [7.61, 2.74, 26.16], [6.82, 0.36, 24.32], [7.63, 2.77, 22.5], [6.78, 0.5, 20.69], [7.66, 3.0, 18.76], [3.65, 6.71, 31.6], [4.44, 1.15, 29.83], [3.65, 6.71, 27.98], [4.44, 1.15, 26.16], [3.65, 6.7, 24.32], [4.42, 1.12, 22.48], [3.51, 6.65, 20.68], [4.37, 0.91, 18.76]], "relaxed_positions_A": [[0.0, 7.93, 6.8], [1.98, 1.98, 6.81], [7.93, 1.98, 8.72], [1.98, 7.93, 8.72], [0.0, 7.93, 10.74], [1.98, 1.98, 10.72], [7.92, 1.98, 12.69], [1.99, 7.92, 12.69], [0.01, 7.87, 14.59], [1.99, 1.99, 14.6], [0.07, 1.8, 16.53], [2.16, 0.07, 16.53], [0.0, 3.97, 6.8], [1.98, 5.95, 6.81], [7.93, 5.95, 8.72], [1.98, 3.96, 8.72], [0.0, 3.96, 10.74], [1.98, 5.95, 10.72], [7.92, 5.94, 12.71], [1.98, 3.98, 12.69], [7.87, 3.95, 14.6], [1.99, 5.95, 14.69], [0.06, 5.89, 16.78], [1.8, 3.9, 16.55], [3.97, 7.93, 6.8], [5.94, 1.98, 6.81], [3.96, 1.98, 8.72], [5.95, 7.93, 8.72], [3.97, 7.93, 10.74], [5.95, 1.98, 10.72], [3.98, 1.99, 12.69], [5.96, 7.92, 12.71], [4.03, 7.94, 14.6], [5.94, 1.98, 14.69], [3.9, 2.16, 16.55], [6.02, 0.05, 16.78], [3.97, 3.97, 6.8], [5.94, 5.95, 6.81], [3.96, 5.95, 8.72], [5.95, 3.96, 8.72], [3.97, 3.96, 10.74], [5.95, 5.95, 10.72], [3.98, 5.96, 12.71], [5.94, 3.98, 12.71], [3.96, 4.03, 14.61], [5.95, 5.94, 14.82], [3.91, 6.02, 16.82], [5.89, 3.89, 16.82], [0.46, 5.12, 31.64], [1.25, 7.5, 29.87], [0.46, 5.12, 28.02], [1.25, 7.5, 26.2], [0.46, 5.12, 24.36], [1.22, 7.51, 22.5], [0.59, 5.15, 20.69], [1.01, 7.53, 18.75], [2.05, 1.95, 31.64], [2.84, 4.32, 29.87], [2.05, 1.95, 28.02], [2.84, 4.32, 26.2], [2.05, 1.95, 24.36], [2.87, 4.31, 22.49], [2.03, 1.94, 20.7], [3.09, 4.25, 18.73], [5.22, 3.53, 31.64], [6.01, 5.91, 29.87], [5.22, 3.53, 28.02], [6.01, 5.91, 26.2], [5.22, 3.53, 24.36], [6.01, 5.92, 22.42], [5.26, 3.41, 20.68], [5.99, 5.93, 18.73], [6.81, 0.36, 31.64], [7.6, 2.74, 29.87], [6.81, 0.36, 28.02], [7.6, 2.74, 26.2], [6.8, 0.36, 24.36], [7.61, 2.77, 22.5], [6.78, 0.5, 20.67], [7.65, 3.0, 18.74], [3.63, 6.71, 31.64], [4.42, 1.15, 29.87], [3.63, 6.71, 28.02], [4.42, 1.15, 26.2], [3.63, 6.7, 24.36], [4.41, 1.12, 22.49], [3.49, 6.67, 20.67], [4.36, 0.92, 18.74]], "largest_force_eV_per_A": 0.025}, "run_times": ["structure search with the learned potential PET-MAD and D3 (88 atoms): 236 s on 16 vCPUs (AMD EPYC).", "r²SCAN+rVV10 relaxation of a slab in our DFT code, 5 runs (48 to 88 atoms): 19 to 230 s each on 16 vCPUs (AMD EPYC).", "r²SCAN+rVV10 single point of a slab in our DFT code, 5 runs (48 to 88 atoms): 24 to 256 s each on 16 vCPUs (AMD EPYC, Intel Xeon).", "r²SCAN+rVV10 relaxation of a slab in our DFT code, 2 runs (40 atoms): 143 to 193 s each on 16 vCPUs (AMD EPYC).", "r²SCAN+rVV10 single point of a slab in our DFT code, 2 runs (40 atoms): 119 to 156 s each on 16 vCPUs (AMD EPYC)."]}